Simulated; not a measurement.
{"fragment": "H", "formula": "H", "covered_by": "(Cp)*, 4 in the cell, or 2.3 a nm²", "abbreviations": {"Cp": "cyclopentadienyl, C5H5"}, "face": "Mo(110)", "about": "Part of a network of reactions for the thermal atomic layer deposition of Mo on itself. The slab was cut from the crystal at rev-vdW-DF2's lattice (a = 3.149 Å), and is 6.7 Å thick, with its lowest 50% of atoms held. In rev-vdW-DF2's tests of this slab with Cl, CO and an adatom, a finer k-mesh than the energies' moved an energy of adsorption by up to 0.03 eV (1.5%), a wider cell (where the site was the same) by 0.02 eV (0.8%), and more held layers by 0.02 eV (0.9%), where the percentages are of those energies' mean size. ", "method": "Plane-wave PAW DFT in our DFT code. rev-vdW-DF2 made the structures and vibrations, from starts that learned potentials proposed, and r²SCAN+rVV10, optB88-vdW and RPBE are single points on those structures. optB88-vdW is close kin to rev-vdW-DF2, so their agreement shows little. RPBE has no dispersion, so it binds large fragments too weakly, to the slab and to each other. A star marks what is adsorbed. Energies are electronic, with no zero-point energy unless they say so. PET-MAD ran with D3 dispersion. The slab is Mo100, with its lowest 50 atoms held, in a cell of 1.75 nm² by 22.5 Å, with a dipole correction. Its k-mesh is 2×2 shifted for structures and 3×3 for energies, which are extrapolated from a Gaussian smearing of 0.2 eV. Each energy had a search for lower electronic states. rev-vdW-DF2's also tested for a magnet, and the other methods have spin only where it found one. In a bond or a structure the slab's atoms are marked (s) and the layer's (l), and z is from the slab's highest atom under the layer alone. Atoms count as bonded within 1.22 times the sum of their covalent radii plus 0.1 Å, and hollows of different stacking aren't told apart. Wavenumbers are with the slab held still, so by the reduced mass the stretch of a bond to one of its atoms is too low, by up to about half where that atom is much the lighter. The layer is held still too, so the stretch of a heavy atom's bond to one of its light atoms can be several times too low. The layer's copies are spectators, and whatever the equation names is added to them. Every structure has that same count, which stay whole on the slab but are arranged anew, and its energy is taken against the layer alone, as its own search arranged it, which needn't be the lowest way. What is added can squeeze the spectators into the rest of a small cell, which can cost more than on a wide face at this coverage. Only a metal atom that is added, bare or in a complex, may bond to spectators, and not if one of its ligands is their like. Any other bond to one counts as another species, and so as another step. Whether such a layer would form, or last at a process's temperature, isn't tested here.", "the_layer_alone_in_rev-vdW-DF2": {"copies_by_their_bonds": {"C to 1 Mo; C to 2 Mo (×4)": 4}}, "known_errors": ["Against 9 binding energies of H, O and small molecules on Ru, Rh and Ir, derived from measurements, the mean absolute error was 0.33 eV (29% of the mean size) in rev-vdW-DF2, 0.49 (43%) in r²SCAN+rVV10, 0.33 (29%) in optB88-vdW and 0.29 (25%) in RPBE. In rev-vdW-DF2, all of them were too strong. RPBE's error is mostly that of NH₃ and two alkanes, which it binds too weakly or not at all. In rev-vdW-DF2, 7 differences between them of over 0.2 eV (0.61 on average) were 25% off, and 100% had the right sign. So rev-vdW-DF2 missed our pass mark (0.2 eV and 25%, with differences under 50% off and 85% right in sign). Trends between faces are barely tested. No measured case had a halogen, a precursor or a large ligand, or was on Mo or a compound.", "That check is of clean faces. Among spectators only two values were checked, water's binding among O on Ru and CO's barrier to burning among O on Rh (with 0.44 of a layer, against the measured 0.5), and the mean absolute error was 0.18 eV (20% of the mean size) in rev-vdW-DF2, 0.33 (37%) in r²SCAN+rVV10, 0.18 (21%) in optB88-vdW and 0.27 (30%) in RPBE. These are too few for a pass.", "A lower arrangement may exist. A fragment that is no step's reactant has seldom had such a start.", "Of 161 random states and tops on covered faces, a search twice as long from another seed found one lower by over 0.1 eV for 29 (18%), by 1.12 eV at most, and only a higher one for 25. It found one for 1 of the 2 that had none.", "In 14 random cases with no spin in the narrower cells, VASP's r²SCAN+rVV10 gave the saddles' heights over their two ends within 0.008 eV of this program's on average (1.0% of their mean size), and 0.04 eV at worst."], "search": "The learned potential PET-MAD relaxed 56 starts, and then 32 changes to the lowest. Another learned potential relaxed the lowest again. DFT relaxed 4 of the proposed structures.", "reaction": "0.5 H2(g) → H*", "its_energy_eV": {"covered": {"rev-vdW-DF2": -0.69, "r²SCAN+rVV10": -0.84, "optB88-vdW": -0.66, "RPBE": -0.54, "range": "0.30 eV, 44% of their mean size (0.18 eV without RPBE)", "signs": "agree"}, "clean": {"rev-vdW-DF2": -0.7, "r²SCAN+rVV10": -0.81, "optB88-vdW": -0.67, "RPBE": -0.58}}, "rise_from_the_clean_face_eV": {"rev-vdW-DF2": 0.01, "r²SCAN+rVV10": -0.03, "optB88-vdW": 0.01, "RPBE": 0.04, "range": "0.07 eV, of values near zero (0.04 eV without RPBE)", "signs": "too near zero to tell"}, "in_rev-vdW-DF2": {"bonded": "H to 3 Mo", "bonded_on_the_clean_face": "H to 3 Mo", "bonds_to_the_slab_Å": {"H1–Mo(s)": [1.93, 2.03, 2.09]}, "bader_charge_e": -0.47, "work_function_eV": {"the_layer_alone": 3.47, "with_it": 3.52}, "wavenumbers_cm-1": "624 820 1192", "to_the_nearest_spectators_Å": ["H1–C(l) 3.06", "H1–H(l) 3.07", "H1–H(l) 3.96"], "structure_Å": "H1 0.00 0.00 1.04; Mo(s) -0.36 -1.75 -0.05; Mo(s) -1.27 0.86 -0.14; Mo(s) 1.45 0.82 -0.14; C(l) -0.14 -2.92 1.96; H(l) -0.04 2.72 2.45; H(l) 3.22 1.75 2.53"}, "notes": ["Some of the clean face's values are from a cell of another width."], "run_times": ["a search for a fragment's layers with the learned potential PET-MAD (190 atoms): 2,971 s on 16 vCPUs (AMD EPYC).", "anneals by molecular dynamics, and relaxations with a learned potential, and not DFT (140 atoms): 164 s on one shared H100.", "relaxations with a learned potential, and not DFT, 2 runs (140 to 141 atoms): 1 to 2 s each on one shared H100.", "rev-vdW-DF2 relaxation of a slab in our DFT code, 9 runs (140 to 141 atoms): 162 to 648 s each on 16 vCPUs (AMD EPYC, Intel Xeon).", "rev-vdW-DF2 single point on a slab in our DFT code, with a search for lower electronic states, 4 runs (140 to 141 atoms): 57 to 584 s each on 16 vCPUs (AMD EPYC).", "a search for a fragment's poses with the learned potential PET-MAD (101 atoms): 42 s on 16 vCPUs (AMD EPYC).", "a search for a fragment's poses among spectators with the learned potential PET-MAD (141 atoms): 391 s on 16 vCPUs (Intel Xeon).", "r²SCAN+rVV10 single point on a slab in our DFT code, with a search for lower electronic states, 2 runs (140 to 141 atoms): 674 to 745 s each on 16 vCPUs (Intel Xeon).", "optB88-vdW single point on a slab in our DFT code, with a search for lower electronic states, 2 runs (140 to 141 atoms): 123 to 139 s each on 16 vCPUs (AMD EPYC).", "RPBE single point on a slab in our DFT code, with a search for lower electronic states, 2 runs (140 to 141 atoms): 80 to 93 s each on 16 vCPUs (AMD EPYC).", "rev-vdW-DF2 force constants of an adsorbate by finite differences in our DFT code (141 atoms): 191 s on 16 vCPUs (AMD EPYC)."]}